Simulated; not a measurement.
{"series": "Loss of Cl from MCl3(NEtMe) as a radical, in the gas", "what_changes": "the central atom, M", "about": "These values are gathered from the members' own records, and the series may have further members that aren't given here. A pair of members is compared in the methods that have both. The methods disagree on it if two put it in opposite orders, each by more than any stated margin, and it's otherwise too close to tell if one is within that margin. Signs are counted likewise. A percentage is null where the mean size is within the margin. Agreement between methods doesn't show that they're right.", "quantities": [{"quantity": "the reaction's enthalpy at 298 K, in kJ/mol", "methods_and_checks": [{"for": ["TiCl3(NEtMe)", "ZrCl3(NEtMe)", "HfCl3(NEtMe)"], "about": "Single points, in Gaussian bases, on PBE0-D3(BJ) structures, with shared vibrational and spin–orbit terms. CCSD(T) is in a triple-zeta basis, with MP2's correction to quadruple zeta. A member may never have been made. The check that follows covers only the members that are marked as within it. On 30 measured transition metals' bond enthalpies (nearly all to F, Cl or methyl, and none of them to Zr or Hf), ωB97M-V is off by a mean of 18 kJ/mol (4.8%), and passes the marks that were set beforehand."}, {"for": ["SiCl3(NEtMe)", "GeCl3(NEtMe)", "SnCl3(NEtMe)"], "about": "Single points, in Gaussian bases, on PBE0-D3(BJ) structures, with shared vibrational and spin–orbit terms. CCSD(T) is in a triple-zeta basis, with MP2's correction to quadruple zeta. A member may never have been made. The check that follows covers only the members that are marked as within it. On 36 measured main-group bond enthalpies (nearly all to H, halogens or alkyls, and none of them to Ga or In), ωB97M-V is off by a mean of 10 kJ/mol (3.1%), and passes the marks that were set beforehand."}], "members": [{"member": "TiCl3(NEtMe)", "note": "It's within the check.", "ωB97M-V": 386.7, "PBE0-D3(BJ)": 399.2, "r²SCAN-D4": 429.3, "ωB97M(2)": 411.3, "CCSD(T)": 409.1}, {"member": "ZrCl3(NEtMe)", "ωB97M-V": 488.8, "PBE0-D3(BJ)": 484.8, "r²SCAN-D4": 489.9, "ωB97M(2)": 488.1, "CCSD(T)": 483.2}, {"member": "HfCl3(NEtMe)", "ωB97M-V": 515.6, "PBE0-D3(BJ)": 508.6, "r²SCAN-D4": 512.8, "ωB97M(2)": 513.6, "CCSD(T)": 511.8}, {"member": "SiCl3(NEtMe)", "note": "It's within the check.", "ωB97M-V": 468.7, "PBE0-D3(BJ)": 449.2, "r²SCAN-D4": 446.1, "ωB97M(2)": 464.0, "CCSD(T)": 457.6}, {"member": "GeCl3(NEtMe)", "note": "It's within the check.", "ωB97M-V": 369.4, "PBE0-D3(BJ)": 359.3, "r²SCAN-D4": 350.2, "ωB97M(2)": 374.6, "CCSD(T)": 371.8}, {"member": "SnCl3(NEtMe)", "note": "It's within the check.", "ωB97M-V": 327.7, "PBE0-D3(BJ)": 317.6, "r²SCAN-D4": 309.9, "ωB97M(2)": 332.8, "CCSD(T)": 321.9}], "agreement": {"margin": 4.0, "all methods": {"on_each_member's_sign": {"agree": 6, "disagree": 0}, "on_each_pair's_order": {"agree": 15, "disagree": 0}}, "PBE0-D3(BJ) against ωB97M-V": {"on_each_member's_sign": {"agree": 6, "disagree": 0}, "on_each_pair's_order": {"agree": 15, "disagree": 0}, "mean_difference": -6.37, "mean_absolute_difference_as_percent_of_the_mean_size": 2.5, "mean_absolute_difference_in_changes_between_members_as_percent_of_their_mean_size": 13.1}, "r²SCAN-D4 against ωB97M-V": {"on_each_member's_sign": {"agree": 6, "disagree": 0}, "on_each_pair's_order": {"agree": 15, "disagree": 0}, "mean_difference": -3.12, "mean_absolute_difference_as_percent_of_the_mean_size": 4.1, "mean_absolute_difference_in_changes_between_members_as_percent_of_their_mean_size": 29.1}, "ωB97M(2) against ωB97M-V": {"on_each_member's_sign": {"agree": 6, "disagree": 0}, "on_each_pair's_order": {"agree": 15, "disagree": 0}, "mean_difference": 4.58, "mean_absolute_difference_as_percent_of_the_mean_size": 1.7, "mean_absolute_difference_in_changes_between_members_as_percent_of_their_mean_size": 12.6}, "CCSD(T) against ωB97M-V": {"on_each_member's_sign": {"agree": 6, "disagree": 0}, "on_each_pair's_order": {"agree": 15, "disagree": 0}, "mean_difference": -0.25, "mean_absolute_difference_as_percent_of_the_mean_size": 2.0, "mean_absolute_difference_in_changes_between_members_as_percent_of_their_mean_size": 14.1}}}, {"quantity": "the length of the bond that breaks, in Å", "methods_and_checks": ["Relaxed in PBE0-D3(BJ), in the DFT code. On 33 measured gas-phase bond lengths, PBE0-D3(BJ) is off by a mean of 0.009 Å (0.5%), and passes the marks that were set beforehand."], "members": [{"member": "TiCl3(NEtMe)", "PBE0-D3(BJ)": 2.208}, {"member": "ZrCl3(NEtMe)", "PBE0-D3(BJ)": 2.357}, {"member": "HfCl3(NEtMe)", "PBE0-D3(BJ)": 2.336}, {"member": "SiCl3(NEtMe)", "PBE0-D3(BJ)": 2.049}, {"member": "GeCl3(NEtMe)", "PBE0-D3(BJ)": 2.146}, {"member": "SnCl3(NEtMe)", "PBE0-D3(BJ)": 2.322}]}]}